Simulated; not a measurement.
{"formula": "FeRh4CuIn2", "space_group": "P4/mmm", "property": "vacancy", "of": {"defect": "Rh vacancy", "charge": 0}, "method": {"name": "r²SCAN supercell, relaxed in a fixed cell", "program": "dft", "known_error": "In 25 pure metals the vacancy's energy was 0.3 eV from the measured one on average and up to 1.1 eV off; no alloy or metallic compound was checked, and of magnetic compounds only two oxides, whose O vacancies were 0.3 and 0.9 eV too high."}, "notes": ["It is in a ferromagnetic supercell of 64 atoms that repeats every 10.7 Å.", "The remaining notes are on the crystal's structure and ground state.", "r²SCAN puts the magnetic metals Cr, Fe and Co too low in energy beside many of their compounds, so one that has been made can seem unstable, most of all where that element is among its competing phases.", "r²SCAN can give a metal moments that are too large, or that the real one lacks, and can choose the wrong order."], "caution": "Some of these results are doubtful; see the notes after them.", "values": {"formation_energy_with_its_atom_put_in_its_element_eV": 0.88, "the_same_with_no_atom_moved_eV": 1.24, "element_as": "fcc Rh (space group Fm-3m)", "change_of_net_moment_muB": -0.8}, "structure": {"cell": {"a": 4.365, "c": 6.199}, "sites": [["Fe", "1a", 0, 0, 0], ["Rh", "4i", 0, 0.5, 0.2475], ["Cu", "1d", 0.5, 0.5, 0.5], ["In", "1b", 0, 0, 0.5], ["In", "1c", 0.5, 0.5, 0]], "relaxed_in": "r²SCAN", "starting_structure": "a calculated one from the Open Quantum Materials Database"}, "ground_state": {"method": "r²SCAN", "program": "dft", "energy_above_hull_meV_per_atom": 24, "magnetic_order": "ferromagnetic"}, "notes_on_the_results": {"notes": ["Relaxing moves the nearest atoms: 2 Fe by 0.07 Å outwards; 4 In by 0.22 Å inwards; 2 Cu by 0.01 Å inwards; 6 Rh by 0.05 Å outwards on average.", "A learned potential (PET-OMat) gave DFT its first guess, and found no other low minimum by pushing the atoms around this vacancy.", "The crystal lies above a mixture that has elemental Rh, so Rh's chemical potential in it may be above the element's, which would raise the energy by as much."]}, "run_times": {"this_property": ["The learned potential PET-OMat, relaxations of a supercell with a vacancy (63 atoms, 1 defect position): 29 s on 16 vCPUs (AMD EPYC).", "r²SCAN relaxation in a fixed cell, 2 runs (3×3×3 k-mesh, spin-polarised, 4 steps): 2.0 min (64 atoms) and 2.6 min (63 atoms) on 16 vCPUs (AMD EPYC).", "r²SCAN single point, 3 runs (spin-polarised): from 13 s (8 atoms, 1,536 k-points) to 4.7 min (63 atoms, 192 k-points) on 16 vCPUs (AMD EPYC), summing to 6.3 min.", "r²SCAN single point (8 atoms, 216 k-points, spin-polarised): 12 s on 4 vCPUs (Intel Xeon).", "Together these used 3.1 vCPU-hours.", "Its runs, timed or not, include those on the perfect crystal, but not any shared ones behind its element's energy."]}}